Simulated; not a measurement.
{"formula": "Co2AlSi2", "space_group": "P-3m1", "property": "dilute substitutional solute", "of": {"solute": "Ga"}, "method": {"name": "r²SCAN supercell, relaxed in a fixed cell and corrected for its strain", "program": "dft", "known_error": "In pure non-magnetic metals, plain r²SCAN missed 22 measured heats of solution by 0.13 eV on average and up to 0.5, 32 changes of volume by 0.6 Å³ and up to 3.8, with transition metals' the worst, and 18 bindings with a vacancy by 0.07 eV and up to 0.2, and all three heats at saturation were 0.3 to 0.7 eV too high; no compound was checked."}, "notes": ["One atom of Ga took the place of one of Al or Si or Co in a supercell of 70 atoms that repeats every 10.0 Å, and the atoms were relaxed in the fixed cell. Each of three unlike sites was calculated.", "The remaining notes are on the crystal's structure and ground state.", "A real form can lie above another if it is made at high pressure or temperature. DFT can also misrank two forms, as r²SCAN puts rutile above anatase, and hcp Co above bcc.", "r²SCAN puts the magnetic metals Cr, Fe and Co too low in energy beside many of their compounds, so one that has been made can seem unstable, most of all where that element is among its competing phases."], "values": {"replaces": "Al", "heat_of_solution_from_its_element_eV": 0.3, "chemical_potential_of_the_replaced_atom_for_that_heat_from_its_element_eV": -0.3, "heat_of_solution_at_saturation_eV": 0.3, "change_of_volume_Å3_per_solute_atom": 0.5}, "structure": {"cell": {"a": 3.894, "c": 4.583}, "sites": [["Co", "2d", "1/3", "2/3", 0.1618], ["Al", "1a", 0, 0, 0], ["Si", "2d", "1/3", "2/3", 0.6519]], "relaxed_in": "r²SCAN", "starting_structure": "a calculated one from the Materials Project"}, "ground_state": {"method": "r²SCAN", "program": "dft", "energy_above_hull_meV_per_atom": 31, "magnetic_order": "none"}, "notes_on_the_results": {"notes": ["Its heat of solution on Al is 0.30 eV, counted from α-Ga (space group Cmce). That is for the growth of the host that favours the solute most, with a chemical potential, counted from the element at 0 K, of −0.30 eV for Al, in equilibrium with solid CoSi₂ from the Materials Project, solid Co₆Al₅Si from Alexandria and solid Co₂Al₃Si (structure by analogy). The heat would be 0.40 eV on Si and 1.29 eV on Co, in the growth that favours each. None of the compounds of Ga that were calculated would form first in that growth, so the heat at saturation is the same. The higher the heat at saturation, the less dissolves.", "With the Ga on Al, relaxing moves the nearest atoms: 6 Co by under 0.01 Å; 6 Si by 0.02 Å outwards. The Ga stays on the site, and as nearest neighbours has 6 Co at 2.36 Å and 6 Si at 2.78 Å. By the cell's stress and the host's bulk modulus, each atom of Ga would swell the crystal by 0.5 Å³, or 4% of a mean atom's volume. This state has no moments, and no run started with one on the solute.", "On Si the Ga would change the volume by +3.4 Å³, and has 5 Co at 2.31 to 2.48 Å, 3 Si at 2.64 Å and 3 Al at 2.77 Å. On Co it would change the volume by +8.8 Å³, and has 5 Si at 2.37 to 2.67 Å, 3 Al at 2.51 Å and 3 Co at 2.59 Å.", "No site between the atoms was calculated. Each cell was relaxed again after the Ga had been pushed 0.3 Å off its place, so that no symmetry could hold it. That gained no more than 0.02 eV. A lower form may still have been missed. Zero-point motion and the entropy of vibrations are left out.", "The remaining notes are on the crystal's structure and ground state.", "The crystal lies 31 meV per atom above another structure of this formula, one from our own calculations in space group P3m1."]}, "run_times": {"this_property": ["Choice of a supercell: 3 s on 16 vCPUs (AMD EPYC).", "r²SCAN single point (5 atoms, 2,520 k-points): 24 s on 4 vCPUs (AMD EPYC).", "r²SCAN single point, 2 runs (5 atoms, 2,520 k-points): 43 s each on 4 vCPUs (AMD EPYC).", "r²SCAN single point, 6 runs (70 atoms): from 69 s (3×3×3 k-mesh, spin-polarised) to 5.6 min (180 k-points) on 16 vCPUs (AMD EPYC), summing to 18 min.", "r²SCAN relaxation in a fixed cell, 9 runs (70 atoms, 3×3×3 k-mesh): from 41 s (3 steps) to 97 s (7 steps) on 16 vCPUs (AMD EPYC), summing to 11 min.", "Together these used 8.0 vCPU-hours.", "Its runs, timed or not, include those on the perfect crystal, but not any shared ones behind its elements' energies and its competing phases."]}}